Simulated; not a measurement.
{"formula": "YTi(PO4)2", "space_group": "C2", "property": "band gap", "method": {"name": "HSE06, without phonons or spin–orbit coupling", "program": "dft", "known_error": "In our tests on seven magnetic oxides of Ti or V, HSE06's gap was 0.9 to 2.2 eV wider than the measured one."}, "notes": ["The least direct gap is taken within one spin.", "HSE06's band edges were sought on its k-mesh, at points where the ground state's bands lie at or near their edges, and where its own levels pointed to a narrower gap. So a place that symmetry doesn't fix is usually taken from those bands, and is only rough.", "Excitations within a partly filled d shell can absorb light far below this gap.", "Coordinates of k are in the reciprocal axes of the conventional cell.", "The remaining notes are on the crystal's structure and ground state.", "r²SCAN+U can choose the wrong magnetic order, or give one to a crystal that really has none.", "A U can give moments to a compound with one d electron that really has none, as it does the metal SrVO₃, and VO₂, whose ions really pair."], "caution": "The crystal's structure or ground state is in some doubt; see the notes after the results.", "values": {"band_gap_eV": 3.33, "gap_type": "indirect", "valence_top_at": "near k = (0, 0.47, 0.5)", "conduction_bottom_at": "zone-boundary point k = (1, 0, −0.5)", "least_direct_gap_eV": 3.46, "least_direct_gap_at": "near k = (0.06, 0.59, −0.5)", "sizes_of_the_largest_moments_within_atomic_spheres_μB": {"Ti": 0.69}}, "structure": {"cell": {"a": 7.818, "b": 5.245, "c": 7.04, "beta": 92.36}, "sites": [["Y", "2a", 0, 0, 0], ["Ti", "2b", 0, 0.9534, 0.5], ["P", "4c", 0.1362, 0.4493, 0.2628], ["O", "4c", 0.0068, 0.2262, 0.2809], ["O", "4c", 0.0451, 0.7112, 0.2566], ["O", "4c", 0.2206, 0.3978, 0.0741], ["O", "4c", 0.2424, 0.9406, 0.5633]], "relaxed_in": "r²SCAN+U (U = 1.4 eV on Ti)", "starting_structure": "a calculated one from the Alexandria database"}, "ground_state": {"method": "r²SCAN+U", "program": "dft", "energy_above_hull_meV_per_atom": 44, "band_gap_eV": 2.19, "magnetic_order": "ferromagnetic", "kind_of_order_is_decided_in_this_method": false}, "notes_on_the_results": {"notes": ["Both edges belong to the majority spin.", "The remaining notes are on the crystal's structure and ground state.", "The crystal's relaxation moved far from the starting structure.", "The magnetic order is undecided, since the lowest states are too close to rank with confidence.", "The gap depends on the order: in r²SCAN+U and on the same k-points, another state, with opposed spins and no net moment, has a gap that is 0.15 eV wider."]}, "run_times": {"this_property": ["HSE06 single point with band energies (12 atoms, 48 k-points, bands at 6 k-points, spin-polarised): 40 s on 16 vCPUs (AMD EPYC)."]}}